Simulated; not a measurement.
{"formula": "SrSO4", "space_group": "Pnma", "property": "relaxed structure and ground state", "method": {"name": "r²SCAN0", "program": "dft", "in_general": "The crystal is relaxed with density functional theory in a plane-wave PAW code, using r²SCAN0, a hybrid of r²SCAN with a quarter of exact exchange, with spin. DFT starts from a learned potential's guess (PET-MAD or PET-OMat) where that lies near the starting structure, and from the starting structure too where the guess goes far. A few collinear magnetic orders are tried wherever a moment survives, and the relaxation keeps the starting symmetry unless such an order lowers it. All this is at 0 K, for perfectly ordered crystals, without zero-point energy, spin–orbit coupling, a Hubbard U or long-range dispersion forces. Here r²SCAN relaxes each crystal first and searches its magnetic orders. r²SCAN0 then relaxes it again on a coarser k-mesh, and its energy is corrected to the usual mesh by the change that r²SCAN shows between the two. In HSE06, where we tested it, that leaves an error of about 2 meV per atom in an insulator, and up to 20 in a metal. Where both functionals give a crystal no moments and a gap of over 0.15 eV, and r²SCAN shows that the coarser mesh displaces its structure, that is corrected in the same way."}, "values": {"volume_Å3_per_atom": 12.66, "density_g_per_cm3": 4.02, "formation_energy_eV_per_atom": -2.466, "band_gap_eV": 9.46, "least_direct_gap_eV": 9.54, "magnetic_order": "none"}, "structure": {"cell": {"a": 8.312, "b": 5.337, "c": 6.847}, "sites": [["Sr", "4c", 0.1837, 0.25, 0.1573], ["S", "4c", 0.0629, 0.25, 0.6839], ["O", "4c", 0.1946, 0.25, 0.5423], ["O", "4c", 0.4064, 0.25, 0.91], ["O", "8d", 0.0778, 0.0264, 0.8094]], "relaxed_in": "r²SCAN0", "starting_structure": "a measured one from the Crystallography Open Database", "before_relaxation": {"space_group": "Pnma", "cell": {"a": 8.355, "b": 5.346, "c": 6.867}, "sites": [["Sr", "4c", 0.1839, 0.25, 0.1582], ["S", "4c", 0.062, 0.25, 0.685], ["O", "4c", 0.1929, 0.25, 0.5418], ["O", "4c", 0.4048, 0.25, 0.9077], ["O", "8d", 0.0778, 0.0256, 0.8107]]}}, "measured": ["Measured at an unlisted temperature: a = 8.355 Å, b = 5.346 Å and c = 6.867 Å (Jacobsen et al., The Canadian Mineralogist 36, 1053, 1998; COD 9004483). The relaxed volume is 1.0% smaller. In the measured cell, the relaxed fractional coordinates put every atom within 0.03 Å of its measured place."], "notes_on_the_results": {"notes": ["Relaxed SrSO₄: space group Pnma, 24 atoms in the primitive cell, 12.66 Å³ per atom, 4.02 g/cm³", "Neighbours: Sr has 10 O at 2.51 to 2.96 Å [2 more O at 3.27 Å]. S has 4 O (1 at 1.45, 1 at 1.46 and 2 at 1.48 Å). O1 has 1 S at 1.46 Å and 3 Sr (1 at 2.64 and 2 at 2.96 Å). O2 has 1 S at 1.45 Å and 1 Sr at 2.51 Å. O3 has 1 S at 1.48 Å and 3 Sr (1 at 2.64, 1 at 2.68 and 1 at 2.81 Å).", "Formation energy: −2.466 eV per atom, from fcc Sr (space group Fm-3m, ferromagnetic in the lowest state that our search found in r²SCAN0, unlike the real metal), orthorhombic S₈ (space group Fddd) and O₂ molecules.", "Magnetism: no moments.", "r²SCAN had relaxed the crystal to 12.84 Å³ per atom.", "Band gap (r²SCAN0): 9.46 eV, indirect, from a point near k = (0, 0, 0.33) to Γ. The least direct gap is 9.54 eV, at Γ. On this structure r²SCAN's gap is 7.15 eV, and its least direct gap is 7.23 eV. Here k is in the reciprocal axes of the conventional cell."]}, "run_times": {"this_calculation": ["r²SCAN single point, 4 runs (24 atoms): from 5 s (12 k-points) to 89 s (36 k-points, spin-polarised) on 4 vCPUs (Intel Xeon), summing to 2.0 min.", "r²SCAN relaxation (24 atoms, 36 k-points, 7 steps): 57 s on 16 vCPUs (Intel Xeon).", "r²SCAN0 relaxation (24 atoms, 12 k-points, 8 steps): 5.5 min on 16 vCPUs (Intel Xeon).", "r²SCAN single point with band energies (24 atoms, 36 k-points, bands at 73 k-points): 24 s on 16 vCPUs (AMD EPYC).", "r²SCAN single point with band energies, 2 runs (24 atoms, 36 k-points): 13 s (bands at 10 k-points) and 21 s (bands at 21 k-points) on 4 vCPUs (Intel Xeon).", "r²SCAN0 single point with band energies (24 atoms, 24 k-points, bands at 2 k-points): 94 s on 16 vCPUs (AMD EPYC).", "Together these used 2.4 vCPU-hours."]}}